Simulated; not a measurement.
{"formula": "Ti3Sn7O20", "space_group": "Cmmm", "property": "large polarons", "method": {"name": "r²SCAN, by Fröhlich's model and Feynman's solution of it, from the band masses, the Born charges and the vibrations at Γ", "program": "dft", "known_error": "In our tests on six simple semiconductors and halides, the electrons' coupling lay within 20% of the value that follows from measurements in five (listed by Devreese, arXiv:cond-mat/0004497) and was half of it in CuCl (whose measured phonon we took from memory), and holes, edges of d or f bands and compounds of Pb, Bi or Po weren't tested."}, "notes": ["Spin–orbit coupling is left out. Where an edge is made of the levels of Sn, other than s levels, it can change that carrier's mass severalfold, and the other values change with the mass.", "Masses are in electron masses, at the polar phonons' energy from each band edge, and α is the Fröhlich coupling. The model leaves out short-range forces, which can trap a carrier whatever its α.", "Here k is in the reciprocal vectors of the cell that is given.", "The remaining notes are on the crystal's structure and ground state.", "The gap in r²SCAN is typically 20 to 30% too narrow, by our tests."], "caution": "Some of these results are doubtful; see the notes after them.", "structure": {"cell": {"a": 6.657, "b": 6.662, "c": 15.678}, "sites": [["Ti", "2a", 0, 0, 0], ["Ti", "4l", 0, 0.5, 0.2995], ["Sn", "2c", 0.5, 0, 0.5], ["Sn", "4k", 0, 0, 0.1993], ["Sn", "4k", 0, 0, 0.3975], ["Sn", "4l", 0, 0.5, 0.0995], ["O", "4h", 0.1942, 0, 0.5], ["O", "4i", 0, 0.2972, 0], ["O", "8n", 0, 0.3088, 0.2032], ["O", "8n", 0, 0.3092, 0.3955], ["O", "8o", 0.1912, 0, 0.0959], ["O", "8o", 0.2029, 0, 0.2987]], "relaxed_in": "r²SCAN", "starting_structure": "a calculated one from the Materials Project"}, "values": {"electron_frohlich_coupling": 2.95, "electron_polaron_binding_meV": 245, "electron_polaron_mass_m_e": 4.2, "hole_frohlich_coupling": 2.85, "hole_polaron_binding_meV": 237, "hole_polaron_mass_m_e": 3.7, "mean_longitudinal_polar_phonon_meV": 80}, "ground_state": {"method": "r²SCAN", "program": "dft", "energy_above_hull_meV_per_atom": 30, "magnetic_order": "none"}, "notes_on_the_results": {"notes": ["ε∞ is 4.79 and ε₀ is 21.7, and 1/ε∞ − 1/ε₀, as a mean over directions, is 0.163. The longitudinal polar modes that screen most lie between 50 and 94 meV.", "Electrons, at Γ: the conductivity mass is 2.2, and α uses ⟨√m⟩² = 1.9. Summed over the polar modes, α is 2.95, and with a mean phonon of 80 meV the length √(ħ/2mω) is 5.0 Å. The polaron is bound by 245 meV, and its mass is 4.2. So heavy a carrier, with so short a length, may really be a small polaron, which this model doesn't describe. Another valley at the zone-boundary point k = (0, 1, 0), 0.09 eV further from the gap, is left out.", "Holes, at Γ: the conductivity mass is 2.0, and α uses ⟨√m⟩² = 1.8. Summed over the polar modes, α is 2.85, and with a mean phonon of 80 meV the length √(ħ/2mω) is 5.2 Å. The polaron is bound by 237 meV, and its mass is 3.7. So heavy a carrier, with so short a length, may really be a small polaron, which this model doesn't describe.", "Each band within 0.12 eV of an edge is calculated out to 0.4 Å⁻¹ from it, and interpolated smoothly between the calculated directions. The conductivity mass is from the carriers' mean squared speed in those bands, by Boltzmann's weights. Their kT is set to two fifths of the phonons' energy, so that a parabolic band's current would be carried at that energy.", "For the coupling and the range of masses, a band is taken as a parabola in each direction, which understates α and the polaron's mass where it flattens further out. Where it doesn't reach the phonons' energy, the parabola is fitted where it comes nearest to that, and is rough. In the coupling, a split-off band counts by its Boltzmann factor at 300 K, or is left out if it's over 0.04 eV away and flat in some direction. A polaron's mass is the conductivity mass times the factor that Feynman's whole solution gives for the ellipsoid that best fits its band."]}, "run_times": {"this_property": ["r²SCAN DFPT Γ-point phonons, permittivity and Born charges with their ground state (30 atoms, 50 k-points, further k-points of its own for the field's response): 5.3 min on 4 vCPUs (AMD EPYC 9R45).", "r²SCAN single point with band energies, 3 runs (30 atoms, 32 k-points): from 9 s (bands at 24 k-points) to 16 s (bands at 56 k-points) on 16 vCPUs (AMD EPYC), summing to 38 s.", "r²SCAN single point with band energies (30 atoms, 32 k-points, bands at 11 k-points): 20 s on 4 vCPUs (AMD EPYC).", "Together these used 33 vCPU-minutes."]}}